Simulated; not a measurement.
{"series": "The Zr adatom on Al3Zr (L12)", "what_changes": "the face", "about": "These values are gathered from the members' own records, and the series may have further members that aren't given here. A pair of members is compared in the methods that have both. The methods disagree on it if two put it in opposite orders, each by more than any stated margin, and it's otherwise too close to tell if one is within that margin. Signs are counted likewise. A percentage is null where the mean size is within the margin. Agreement between methods doesn't show that they're right.", "quantities": [{"quantity": "its migration barrier in the easiest direction, in eV", "methods_and_checks": ["Plane-wave DFT, on the structures of each member's meta-GGA, which began from a learned potential's search. PBEsol and RPBE are single points. A migration barrier is the highest saddle of the lowest route found on which the defect advances without end, over the lowest form that has the same atoms, which needn't lie on that route. The faces are bare and relaxed, and are ideal cuts unless a note says otherwise. A plane's energy here is the mean of an ideal cut's two sides, so a single face of another plane can be lower. This method missed its lab check. The main method differed from 11 measured barriers of a metal's own adatom, on faces of Al, Cu, Ir, Rh and W, by 22% on average (9 too high), and gave no value for 1 more. Our limit for passing is 20%. Vacancies, formation energies and compounds' faces are unchecked."], "members": [{"member": "(100)", "note": "Its cell has 80 sites. Some of its structures, but not all, have moments on the slab's held underside, and their magnetism lowers them by up to 0.39 eV in r²SCAN. So that much of its energies' differences may not be the defect's own. A route's highest point is one of its forms, since no barrier beyond that was resolved. A limiting hop's elastic band was stopped when it had nearly converged, or the program doubted it. The search found other magnetic states, lower by up to 0.39 eV in r²SCAN, 0.12 eV in PBEsol and 0.18 eV in RPBE. Their energies are used, but their structures weren't relaxed again. r²SCAN tends to overstate metals' magnetism.", "r²SCAN": 0.48, "PBEsol": 0.76, "RPBE": 0.63}, {"member": "(110)", "note": "Its cell has 84 sites.", "r²SCAN": 1.24, "PBEsol": 1.14, "RPBE": 1.11}, {"member": "(111)", "note": "Its cell has 60 sites. In r²SCAN the Zr adatom on (111) rests at 0 K as Zr on Al's site and Al adatom, which is 0.28 eV lower, and its barrier counts from there. From the route's own lowest form its barrier is 0.26 eV in r²SCAN. The search found other magnetic states, lower by up to 0.22 eV in r²SCAN. Their energies are used, but their structures weren't relaxed again. r²SCAN tends to overstate metals' magnetism.", "r²SCAN": 0.67, "PBEsol": 0.74, "RPBE": 0.74}], "agreement": {"margin": 0.05, "all methods": {"on_each_member's_sign": {"agree": 3, "disagree": 0}, "on_each_pair's_order": {"agree": 2, "disagree": 0, "too_close_to_tell": 1}}, "PBEsol against r²SCAN": {"on_each_member's_sign": {"agree": 3, "disagree": 0}, "on_each_pair's_order": {"agree": 2, "disagree": 0, "too_close_to_tell": 1}, "mean_difference": 0.0833, "mean_absolute_difference_as_percent_of_the_mean_size": 18.8, "mean_absolute_difference_in_changes_between_members_as_percent_of_their_mean_size": 50.0}, "RPBE against r²SCAN": {"on_each_member's_sign": {"agree": 3, "disagree": 0}, "on_each_pair's_order": {"agree": 3, "disagree": 0}, "mean_difference": 0.03, "mean_absolute_difference_as_percent_of_the_mean_size": 14.6, "mean_absolute_difference_in_changes_between_members_as_percent_of_their_mean_size": 36.8}}}, {"quantity": "its activation energy in the easiest direction, with its effective formation from the bulk at the exact composition, in eV", "methods_and_checks": ["Plane-wave DFT, on the structures of each member's meta-GGA, which began from a learned potential's search. PBEsol and RPBE are single points. A migration barrier is the highest saddle of the lowest route found on which the defect advances without end, over the lowest form that has the same atoms, which needn't lie on that route. The faces are bare and relaxed, and are ideal cuts unless a note says otherwise. A plane's energy here is the mean of an ideal cut's two sides, so a single face of another plane can be lower. This method missed its lab check. The main method differed from 11 measured barriers of a metal's own adatom, on faces of Al, Cu, Ir, Rh and W, by 22% on average (9 too high), and gave no value for 1 more. Our limit for passing is 20%. Vacancies, formation energies and compounds' faces are unchecked."], "members": [{"member": "(100)", "note": "Its cell has 80 sites. Some of its structures, but not all, have moments on the slab's held underside, and their magnetism lowers them by up to 0.39 eV in r²SCAN. So that much of its energies' differences may not be the defect's own. A route's highest point is one of its forms, since no barrier beyond that was resolved. A limiting hop's elastic band was stopped when it had nearly converged, or the program doubted it. The search found other magnetic states, lower by up to 0.39 eV in r²SCAN, 0.12 eV in PBEsol and 0.18 eV in RPBE. Their energies are used, but their structures weren't relaxed again. r²SCAN tends to overstate metals' magnetism.", "r²SCAN": 3.39, "PBEsol": 3.51, "RPBE": 3.22}, {"member": "(110)", "note": "Its cell has 84 sites.", "r²SCAN": 2.27, "PBEsol": 2.21, "RPBE": 1.95}, {"member": "(111)", "note": "Its cell has 60 sites. In r²SCAN the Zr adatom on (111) rests at 0 K as Zr on Al's site and Al adatom, which is 0.28 eV lower, and its barrier counts from there. From the route's own lowest form its barrier is 0.26 eV in r²SCAN. The search found other magnetic states, lower by up to 0.22 eV in r²SCAN. Their energies are used, but their structures weren't relaxed again. r²SCAN tends to overstate metals' magnetism.", "r²SCAN": 3.27, "PBEsol": 3.29, "RPBE": 3.06}], "agreement": {"margin": 0.05, "all methods": {"on_each_member's_sign": {"agree": 3, "disagree": 0}, "on_each_pair's_order": {"agree": 3, "disagree": 0}}, "PBEsol against r²SCAN": {"on_each_member's_sign": {"agree": 3, "disagree": 0}, "on_each_pair's_order": {"agree": 3, "disagree": 0}, "mean_difference": 0.0267, "mean_absolute_difference_as_percent_of_the_mean_size": 2.2, "mean_absolute_difference_in_changes_between_members_as_percent_of_their_mean_size": 16.1}, "RPBE against r²SCAN": {"on_each_member's_sign": {"agree": 3, "disagree": 0}, "on_each_pair's_order": {"agree": 3, "disagree": 0}, "mean_difference": -0.233, "mean_absolute_difference_as_percent_of_the_mean_size": 7.8, "mean_absolute_difference_in_changes_between_members_as_percent_of_their_mean_size": 13.4}}}]}